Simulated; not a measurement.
{"material": "amorphous SiO₂/largely crystalline HfO₂ with an oxide layer of 75% La and 25% B", "family": "dipole layers between amorphous silica and largely crystalline hafnia", "design": {"dopant": "B", "codopant": "La", "share": 75}, "added_cations_1e14_per_cm2": {"B": 1.81, "La": 5.44}, "method": "Learned potentials made this structure. NEP89 quenched the two films, and PET-MAD relaxed them, and then, with every mass set to 25 u, melted the middle of the stack at 5000 K, held it at 3200 K for 4.5 ps, cooled it to 1400 K in 9 ps and then to 100 K, and relaxed it. r²SCAN at 500 eV (PAW, Γ point, dipole correction) then relaxed it for up to 12 steps, towards 0.12 eV/Å. Atoms tagged 0 stayed where the potentials put them, and those tagged 2 moved as one body. The undoped stacks' and crystalline oxides' values were calculated beforehand in the DFT code, with the same PAW files. A threshold shift is the vacuum step of a blank, which is the same stack with a layer of HfO₂, less this stack's.", "check_against_measurements": "This method missed its check: for six elements, differences between mean shifts were 0.32 V off, where 0.25 was allowed and predicting no change gives 0.44. That supports a large change's direction, and not its size. The other quantities are unchecked.", "limits": "There is no silicon channel, gate metal or fixed charge, and the layer was put at the interface by hand. The potentials have no explicit long-range electrostatics. PET-MAD's energies favour large dipoles more than r²SCAN's do, so it probably exaggerates differences between layers. The slab's free faces can set its gap. The melt's height is fixed by an assumed volume for each oxide, which the added thickness mostly repeats.", "note": "This is one small glass. Its step scatters from glass to glass by 0.6 to 1.2 V, depending on the layer, so only the mean of many is a prediction. A state's shares are as the DFT code divides it among the atoms, and another division would give other shares.", "zero_of_the_shifts": "The blank only adds HfO₂ to HfO₂, which should shift nothing, yet its vacuum step lies 0.26 ± 0.05 V from that of the stack with no layer, for an unknown cause. So the zero of these shifts is unsure by about that much, and those from the blank were mostly more negative than the measured ones.", "threshold_shift_of_all_cells_V": {"mean": -0.609, "standard_error": 0.068, "cells": 127, "mean_from_the_stack_with_no_layer": -0.345}, "r2SCAN": {"vacuum_step_hafnia_less_silica_eV": -1.102, "slab_gap_eV": 4.024, "highest_filled_state_shares": {"O": 0.94, "Si": 0.0, "Hf": 0.04, "La": 0.01, "B": 0.0}, "lowest_empty_state_shares": {"O": 0.52, "Si": 0.0, "Hf": 0.45, "La": 0.03, "B": 0.0}, "threshold_shift_V": -0.822, "largest_force_left_eV_per_angstrom": 0.326, "dopants": {"B": {"effective_coordination_number": 2.97, "oxygen_bond_angstrom": 1.367, "share_of_its_oxygens_on_Si": 0.0, "share_of_its_oxygens_on_Hf": 0.83}, "La": {"effective_coordination_number": 5.45, "oxygen_bond_angstrom": 2.44, "share_of_its_oxygens_on_Si": 0.29, "share_of_its_oxygens_on_Hf": 0.75}}, "Si_O_Si_bridges": 44, "oxygens_on_one_Si": 8, "O_O_bonds": 0}, "structure_from_the_learned_potentials": {"cell_angstrom": [10.5, 10.5, 29.0], "elements": "O O O O O Si O Si O O O O Si O Si O Si O Si O O O O Si O Si Si Si O Si O O O Si O Si Si O Si Si O O Si O O Si O Si O O O O O O O Si Si O O O O Si O O O O O O Si O O Si O O O O Hf O Hf Hf Hf Hf O O O O O O O Hf O O O O O O Hf O Hf Hf O O O O O O Hf O O O O Hf O Hf O O O Hf O Hf O O O O Hf O O O O O Hf Hf Hf O O Hf Hf O O Hf O Hf Hf Hf O La O B La O La O O O La O O O O La O La B O", "tags": "11101000101010011001111111101001000111111101001000110011101000000100001011211122222121222121112122121111212211212121222222112212221211111211211211111111111111111111", "positions_angstrom": [[3.388, 2.092, 9.85], [2.321, 7.798, 9.878], [3.724, 6.237, 12.025], [7.817, 4.798, 7.959], [0.413, 10.305, 13.74], [1.522, 1.25, 6.209], [5.402, 3.393, 7.702], [4.64, 0.647, 6.34], [5.136, 0.389, 10.655], [2.52, 8.545, 5.389], [4.144, 4.855, 9.691], [1.077, 5.396, 6.689], [4.188, 0.756, 9.366], [9.558, 6.74, 7.92], [8.636, 4.002, 6.803], [9.465, 0.981, 9.232], [1.118, 8.179, 10.896], [3.071, 0.876, 6.095], [10.462, 2.067, 8.562], [9.372, 4.981, 15.463], [1.712, 8.036, 12.378], [7.597, 7.031, 9.313], [4.626, 1.916, 13.745], [9.37, 6.224, 11.528], [9.546, 0.906, 11.88], [10.332, 5.896, 14.475], [5.406, 9.566, 11.651], [1.106, 8.886, 6.106], [7.73, 7.015, 15.589], [4.436, 5.568, 5.707], [0.708, 10.421, 5.646], [0.771, 2.814, 9.781], [4.964, 9.688, 5.706], [10.241, 6.297, 6.501], [1.336, 2.779, 5.603], [7.513, 8.071, 10.514], [3.981, 4.77, 11.319], [8.353, 9.459, 10.394], [2.072, 2.577, 10.753], [9.591, 10.491, 10.513], [10.479, 7.076, 10.743], [9.007, 5.147, 10.341], [2.011, 4.146, 6.235], [0.464, 9.622, 10.557], [1.316, 8.785, 7.733], [4.153, 4.334, 8.187], [1.605, 1.523, 11.907], [5.995, 3.208, 6.178], [0.04, 7.7, 5.723], [4.352, 5.691, 7.328], [8.143, 7.287, 11.842], [9.834, 5.659, 12.94], [7.597, 3.036, 6.072], [9.241, 5.176, 5.834], [3.01, 10.177, 9.301], [0.359, 1.204, 12.935], [3.25, 7.593, 12.779], [9.753, 3.099, 7.544], [5.958, 8.393, 10.676], [5.626, 4.54, 5.313], [3.855, 8.33, 7.627], [4.02, 8.399, 5.998], [4.667, 7.1, 5.262], [5.421, 1.825, 5.574], [1.115, 1.322, 7.754], [4.107, 8.92, 12.35], [2.792, 3.655, 7.589], [5.012, 0.698, 7.924], [2.661, 8.774, 8.65], [3.067, 4.83, 5.193], [2.561, 3.938, 11.476], [8.626, 5.834, 8.889], [6.072, 8.964, 18.294], [9.299, 9.835, 16.15], [2.215, 1.952, 23.805], [3.119, 7.491, 14.37], [3.927, 4.154, 19.545], [3.904, 2.563, 18.168], [7.465, 8.35, 23.378], [2.213, 5.763, 22.283], [0.464, 8.351, 23.381], [0.465, 3.099, 23.38], [7.465, 6.877, 21.99], [9.061, 8.431, 19.073], [0.464, 9.601, 21.796], [1.451, 7.893, 19.193], [0.465, 1.628, 21.991], [5.715, 7.205, 23.804], [0.465, 4.351, 21.798], [4.187, 2.119, 15.572], [9.212, 9.644, 23.752], [6.087, 8.713, 15.293], [2.475, 3.178, 15.837], [0.527, 5.09, 17.684], [9.213, 1.952, 23.804], [9.274, 0.273, 20.145], [3.965, 8.35, 23.382], [7.463, 1.627, 21.99], [7.51, 9.712, 19.599], [5.714, 5.763, 22.282], [1.893, 0.354, 20.153], [5.642, 0.999, 16.551], [3.899, 0.056, 18.383], [0.211, 2.416, 14.008], [2.214, 7.203, 23.807], [7.565, 5.113, 17.695], [5.713, 0.514, 22.28], [9.214, 7.203, 23.806], [7.638, 0.818, 18.286], [2.332, 5.606, 20.2], [3.962, 4.349, 21.799], [0.375, 9.417, 19.712], [7.464, 9.6, 21.795], [0.461, 3.429, 15.752], [3.962, 9.6, 21.797], [5.287, 3.87, 15.983], [2.212, 9.645, 23.755], [2.213, 0.514, 22.281], [0.464, 6.878, 21.991], [9.214, 0.515, 22.279], [5.714, 1.954, 23.805], [5.713, 4.395, 23.757], [5.683, 5.766, 20.157], [9.231, 5.31, 20.011], [7.464, 3.099, 23.381], [3.964, 1.627, 21.992], [2.003, 3.113, 19.6], [3.964, 6.876, 21.994], [7.462, 4.35, 21.797], [2.211, 4.394, 23.758], [5.562, 1.378, 18.549], [9.214, 5.764, 22.282], [7.243, 4.711, 19.646], [5.947, 3.213, 19.471], [5.901, 0.371, 20.228], [4.802, 9.552, 16.706], [2.2, 1.33, 18.472], [9.214, 4.393, 23.754], [3.476, 8.079, 16.98], [9.432, 0.829, 17.36], [5.715, 9.645, 23.754], [0.716, 4.643, 19.59], [7.008, 4.854, 15.761], [3.964, 3.099, 23.382], [3.248, 0.22, 15.777], [3.395, 5.608, 15.929], [0.507, 2.226, 17.465], [6.426, 7.406, 15.388], [9.423, 6.851, 17.385], [10.359, 7.42, 15.015], [8.373, 9.396, 14.115], [5.277, 4.064, 11.905], [8.92, 2.369, 16.06], [0.734, 10.312, 17.895], [1.59, 9.164, 15.384], [7.948, 1.134, 14.24], [3.905, 5.515, 18.183], [7.497, 3.402, 14.42], [1.236, 5.153, 14.763], [3.678, 7.759, 19.319], [5.611, 6.311, 15.242], [6.362, 2.151, 12.504], [8.148, 2.275, 14.902], [6.532, 10.088, 12.644]]}, "structure_after_r2SCAN": {"cell_angstrom": [10.5, 10.5, 29.0], "elements": "O O O O O Si O Si O O O O Si O Si O Si O Si O O O O Si O Si Si Si O Si O O O Si O Si Si O Si Si O O Si O O Si O Si O O O O O O O Si Si O O O O Si O O O O O O Si O O Si O O O O Hf O Hf Hf Hf Hf O O O O O O O Hf O O O O O O Hf O Hf Hf O O O O O O Hf O O O O Hf O Hf O O O Hf O Hf O O O O Hf O O O O O Hf Hf Hf O O Hf Hf O O Hf O Hf Hf Hf O La O B La O La O O O La O O O O La O La B O", "tags": "11101000101010011001111111101001000111111101001000110011101000000100001011211122222121222121112122121111212211212121222222112212221211111211211211111111111111111111", "positions_angstrom": [[3.373, 2.09, 9.828], [2.313, 7.776, 9.857], [3.755, 6.194, 12.001], [7.817, 4.798, 7.959], [0.427, 10.16, 13.572], [1.522, 1.25, 6.209], [5.402, 3.393, 7.702], [4.64, 0.647, 6.34], [5.135, 0.368, 10.632], [2.52, 8.545, 5.389], [4.182, 4.816, 9.7], [1.077, 5.396, 6.689], [4.177, 0.758, 9.359], [9.558, 6.74, 7.92], [8.636, 4.002, 6.803], [9.464, 0.952, 9.185], [1.107, 8.155, 10.873], [3.071, 0.876, 6.095], [10.462, 2.067, 8.562], [9.443, 4.763, 15.382], [1.698, 7.943, 12.348], [7.591, 7.014, 9.302], [4.536, 1.522, 13.734], [9.36, 6.194, 11.502], [9.545, 0.906, 11.81], [10.385, 5.696, 14.399], [5.381, 9.519, 11.59], [1.106, 8.886, 6.106], [7.775, 6.758, 15.485], [4.436, 5.568, 5.707], [0.708, 10.421, 5.646], [0.754, 2.82, 9.774], [4.964, 9.688, 5.706], [10.241, 6.297, 6.501], [1.336, 2.779, 5.603], [7.498, 8.055, 10.498], [3.975, 4.712, 11.323], [8.351, 9.43, 10.374], [2.057, 2.561, 10.738], [9.588, 10.467, 10.473], [10.441, 7.077, 10.721], [9.017, 5.124, 10.313], [2.011, 4.146, 6.235], [0.464, 9.6, 10.523], [1.316, 8.785, 7.733], [4.153, 4.334, 8.187], [1.609, 1.476, 11.858], [5.995, 3.208, 6.178], [0.04, 7.7, 5.723], [4.352, 5.691, 7.328], [8.12, 7.25, 11.83], [9.821, 5.558, 12.877], [7.597, 3.036, 6.072], [9.241, 5.176, 5.834], [3.005, 10.174, 9.299], [0.358, 1.109, 12.87], [3.255, 7.553, 12.726], [9.753, 3.099, 7.544], [5.937, 8.362, 10.603], [5.626, 4.54, 5.313], [3.855, 8.33, 7.627], [4.02, 8.399, 5.998], [4.667, 7.1, 5.262], [5.421, 1.825, 5.574], [1.115, 1.322, 7.754], [4.058, 8.892, 12.245], [2.792, 3.655, 7.589], [5.012, 0.698, 7.924], [2.661, 8.774, 8.65], [3.067, 4.83, 5.193], [2.526, 3.932, 11.451], [8.626, 5.834, 8.889], [6.169, 8.48, 18.016], [9.419, 9.697, 15.98], [2.28, 1.352, 23.559], [3.166, 7.467, 14.318], [4.024, 3.676, 19.298], [4.037, 2.123, 17.883], [7.529, 7.749, 23.132], [2.278, 5.163, 22.036], [0.529, 7.75, 23.134], [0.53, 2.499, 23.134], [7.53, 6.276, 21.744], [9.062, 7.894, 19.011], [0.528, 9.001, 21.55], [1.274, 7.352, 18.734], [0.53, 1.028, 21.744], [5.78, 6.604, 23.558], [0.53, 3.751, 21.551], [4.192, 1.877, 15.578], [9.277, 9.043, 23.505], [6.111, 8.416, 15.094], [2.507, 2.993, 15.758], [0.671, 4.63, 17.493], [9.278, 1.352, 23.558], [9.343, -0.189, 19.851], [4.03, 7.749, 23.135], [7.528, 1.027, 21.744], [7.556, 9.213, 19.361], [5.778, 5.163, 22.036], [2.023, -0.316, 19.907], [5.628, 0.552, 16.362], [4.083, -0.426, 18.336], [0.203, 2.25, 14.0], [2.279, 6.603, 23.56], [7.614, 4.774, 17.533], [5.778, -0.086, 22.033], [9.279, 6.602, 23.559], [7.666, 0.363, 18.077], [2.299, 5.001, 19.934], [4.027, 3.749, 21.553], [0.416, 8.942, 19.472], [7.528, 9.0, 21.548], [0.52, 3.245, 15.782], [4.027, 8.999, 21.551], [5.388, 3.564, 15.779], [2.276, 9.044, 23.508], [2.278, -0.086, 22.034], [0.529, 6.277, 21.745], [9.279, -0.086, 22.033], [5.779, 1.353, 23.559], [5.778, 3.795, 23.51], [5.721, 5.238, 19.932], [9.344, 4.675, 19.767], [7.529, 2.499, 23.134], [4.029, 1.027, 21.745], [2.274, 2.475, 19.499], [4.029, 6.276, 21.748], [7.527, 3.75, 21.551], [2.276, 3.794, 23.511], [5.676, 0.931, 18.362], [9.279, 5.163, 22.035], [7.324, 4.235, 19.426], [6.055, 2.74, 19.242], [5.997, -0.145, 20.01], [4.856, 9.128, 16.607], [2.374, 0.766, 18.218], [9.278, 3.792, 23.507], [3.52, 7.678, 16.879], [9.494, 0.579, 17.311], [5.779, 9.045, 23.507], [0.789, 3.826, 19.322], [7.096, 4.622, 15.6], [4.029, 2.498, 23.135], [2.986, 0.147, 16.108], [3.46, 5.386, 15.695], [0.513, 2.028, 17.629], [6.487, 7.117, 15.203], [9.62, 6.385, 17.384], [10.424, 7.192, 14.999], [8.33, 9.201, 14.059], [5.2, 3.939, 11.971], [8.983, 2.157, 16.043], [0.756, 9.96, 17.702], [1.462, 9.035, 15.288], [7.995, 0.93, 14.212], [3.934, 5.077, 17.962], [7.681, 3.202, 14.294], [1.283, 4.935, 14.633], [3.561, 7.201, 19.122], [5.681, 6.026, 14.995], [6.301, 1.993, 12.592], [8.276, 2.071, 14.838], [6.523, 9.975, 12.592]]}, "run_times": ["melt and quench of 2 cells with the learned potential PET-MAD, 64 runs (164 atoms): 2,073 to 5,187 s each on 4 vCPUs (AMD EPYC, Intel Xeon).", "r²SCAN relaxation, 127 runs (164 atoms): 141 to 1,256 s each on 16 vCPUs (AMD EPYC, Intel Xeon).", "HSE06 single point, 4 runs (164 atoms): 614 to 1,033 s each on 16 vCPUs (Intel Xeon)."]}